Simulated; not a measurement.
{"formula": "FrRbCu2Te2", "space_group": "Cm", "property": "spin–orbit splittings at the band edges", "method": {"name": "r²SCAN with spin–orbit coupling", "program": "dft", "known_error": "In our tests on 11 semiconductors with no atom heavier than tellurium, r²SCAN's split-off energies were typically 5% under the measured ones (in Carrier and Wei, arXiv:cond-mat/0403409), while its gaps are usually too narrow, and its spin splittings have had only one test against measurement (Sakano et al., arXiv:1205.3005)."}, "notes": ["The bands, and so the gap, were made self-consistent with spin–orbit coupling, with no atom moved.", "Coordinates of k are in the reciprocal axes of the conventional cell.", "The remaining notes are on the crystal's structure and ground state.", "Nearly all the compounds of Fr from which the hull is built are copies of like elements' compounds, so a missing competing phase is likelier than usual.", "r²SCAN+rVV10 puts Cu's and Ag's filled d levels too high, so such a compound's gap is typically 0.6 to 1.1 eV too narrow, and can close."], "structure": {"cell": {"a": 14.291, "b": 4.354, "c": 6.668, "beta": 102.93}, "sites": [["Fr", "2a", 0, 0, 0], ["Rb", "2a", 0.1946, 0, 0.5993], ["Cu", "2a", 0.3133, 0, 0.2176], ["Cu", "2a", 0.8784, 0, 0.379], ["Te", "2a", 0.4671, 0, 0.5148], ["Te", "2a", 0.7273, 0, 0.0753]], "relaxed_in": "r²SCAN+rVV10", "starting_structure": "a guess, made by putting other elements into another crystal's structure, with its cell estimated from like compounds, by learned potentials and a fit to DFT's volumes"}, "values": {"r²SCAN_gap_without_the_coupling_eV": 0.79, "r²SCAN_gap_with_the_coupling_eV": 0.79, "valence_top_at": "near k = (0.99, 0, 0.01)", "conduction_bottom_at": "Γ", "valence_spin_splitting_meV": 0, "valence_spin_splitting_coefficient_α_eV_Å": "under 0.05", "conduction_spin_splitting_meV": 1, "conduction_spin_splitting_coefficient_α_eV_Å": 0.17}, "ground_state": {"method": "r²SCAN+rVV10", "program": "dft", "energy_above_hull_meV_per_atom": 11, "magnetic_order": "none"}, "notes_on_the_results": {"notes": ["Without the coupling, neither edge is a threefold level that lies clear of the other bands, so no split-off energy is given.", "Spins at the valence edge: the band's two branches lie within 1 meV of each other. Near the zone-boundary point k = (1, 0, 0) they have no splitting that is linear in k, or one with a coefficient under 0.05 eV Å. The fit gives about 0.033, which is too small to be resolved here.", "Spins at the conduction edge: the band's two branches lie 1.3 meV apart. The edge lies 0.004 Å⁻¹ from Γ, where time reversal makes them meet, and under 1 meV lower than the band there. Near Γ they part by 2αk, with a linear coefficient α of 0.17 eV Å along [0 1 0], 0.10 roughly along [1 0 1], and next to nothing at right angles to both. The spins circle round the point at right angles to k, in Rashba's pattern. Their component along any one axis makes up at most 74% of their squared length, with each direction of k weighted by its splitting squared. Rashba's pattern makes up 94% of the spins' squared length, with the same weights."]}, "run_times": {"this_property": ["r²SCAN single point, 2 runs (6 atoms): 27 s (64 k-points) and 65 s (200 k-points) on 4 vCPUs (Intel Xeon).", "r²SCAN single point with band energies (6 atoms, 135 k-points, bands at 183 k-points): 39 s on 16 vCPUs (Intel Xeon).", "r²SCAN single point with band energies (6 atoms, 135 k-points, bands at 10 k-points): 44 s on 4 vCPUs (Intel Xeon).", "r²SCAN+SOC single point with band energies (6 atoms, 80 k-points, with a search for the band edges over many further k-points): 3.6 min on 16 vCPUs (Intel Xeon).", "Together these used 78 vCPU-minutes."]}}